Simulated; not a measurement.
{"film": "Rh", "face": "Rh(111)", "precursor": "Rh(acac)3", "co_reactants": ["HI", "H2"], "abbreviations": {"Hacac": "acetylacetone (enol), C5H8O2", "acac": "acetylacetonate, C5H7O2"}, "about": "A calculated cycle of thermal atomic layer deposition (ALD), in growth on one face of the film itself, so it says nothing of nucleation on another material. Its values are calculated, and use a measurement only where they say so. The precursor and the process may never have been tried, and volatility wasn't calculated. * marks an adsorbed species, (g) a gas and (s) a solid. Formulas show which atoms are joined, and no multiple bonds.", "caveat": "In rev-vdW-DF2's tests of this slab with Cl, CO and an adatom, a finer k-mesh than the energies' moved an energy of adsorption by up to 0.01 eV (0.6%), a wider cell (where the site was the same) by 0.04 eV (2.1%), and more held layers by 0.06 eV (3.0%), where the percentages are of those energies' mean size. The clean slab has no moment in rev-vdW-DF2, but r²SCAN+rVV10 has a magnetic state that is 3 meV an atom lower, which isn't used.", "series": ["Thermal ALD on Rh(111) with HI and then H2, in which the metal's precursor changes", "Thermal ALD on Rh(111) from Rh(acac)3, in which the co-reactant changes", "Thermal ALD from Rh(acac)3 and HI and then H2, in which the film or its face changes"], "conditions": "Rh(acac)3 at 10 Pa for 2 s, then HI at 100 Pa for 10 s, then H2 at 100 Pa for 10 s, each followed by 5 s in vacuum.", "method": {"slab": "The slab was cut from the crystal at rev-vdW-DF2's lattice (a = 3.811 Å), and is 6.6 Å thick, with its lowest 50% of atoms held.", "dft": "Plane-wave PAW DFT in our DFT code. Each adsorbed fragment and each step was calculated alone on a slab about 11 to 14 Å wide. Learned potentials proposed poses and paths, and rev-vdW-DF2 gave the structures and the adsorbates' harmonic vibrations. r²SCAN+rVV10, optB88-vdW and RPBE are single points on those. optB88-vdW is close kin to rev-vdW-DF2, so their agreement shows little. RPBE has no dispersion, and can leave a molecule unbound on those structures, which acts as a false barrier to its landing, so its kinetics means little for bulky precursors. r²SCAN+rVV10 would make this slab a magnet, so for states with a moment it ran without spin, and rev-vdW-DF2's change with spin was added. ", "network": "The steps were listed by rule: the loss of each ligand, the scissions of small fragments, chosen transfers of H and of ligands, and the ways to volatile products. A step outside that list may be faster. A metal complex or silane that any of our cycles doses is taken only in the pose in which it lands, even where a step makes it on the face. Some have a form that is lower by 0.2 to about 2 eV, so such a step can be far too slow. A larger ligand breaks down only by the one or two routes that a rough search with the learned potential PET-MAD found easiest, and takes H in one order. That choice matters: for one Ru precursor, adding other cycles' carbon fragments cut the growth 7 to 600 times, and the precursor's own deposition thousands of times.", "rates": "Harmonic transition-state theory, on the adsorbates' own modes less a saddle's lowest, with those under 50 cm⁻¹ raised to that, and ideal gases with their full entropy. There's no tunnelling, and equivalent paths count once. Diffusion and a molecule's landing in its adsorbed state are assumed to have no barrier. An atom joins or leaves a solid, with no barrier, as a bare adatom. On a flat face a lone one usually lies well above the solid, so the last ligand may leave more easily at a real step or island. A metal atom can also do so with one of the face's O, as at a kink, and in a further run with one halogen. Either can give etching, which may or may not be real. Where DFT's layers of a compound film's own elements, or of Al or Zn, gather into islands, atoms also pass straight between those and the solids, which can speed etching as well as growth, though a step's values are a lone adatom's. Other atoms first have to leave theirs.", "simulation": "Our own mean-field rate equations, with 15 sites a nm² and nothing fitted to measurements, ran from the clean face for up to 100 cycles. Residues can go on building up for thousands, so even a growth that isn't marked as still changing may later fall, or stop. By-products never return, one with a metal, Si or B but no C or H leaves no faster than its vapour pressure in that functional allows (where it isn't also a reactant, and the calculated solids and 100 Pa of O2 can make it up; RPBE's is often many powers of ten above the others', and can give false etching), and the face keeps its structure. In a cycle, residues stay on top and block the face, and a solid that their chemical potentials favour is only noted. The precursor was also run by itself, on the steps that all its cycles on this face share, and once more with its metal's carbides, nitrides, oxides and phosphides free to grow and one atomic layer of the film within reach. Any carbon of its own can also become graphite, with no barrier, in a third such run, and in no other. In those three its own O, and its N except on a nitride, are crowded as its other fragments are. No other solid has a surface of its own, so the model can miss the growth of an oxide that ends a real window. The cycles ended sooner only where they repeated exactly, or were very slow to integrate. Any others are marked as still changing if their deposit varied by over 5% plus 0.005 atoms a nm² in the last 30, unless they swing. A swing's mean can depend on the time steps. Bare foreign adatoms that are under 1e-20 a site name no solid, unless the face also holds islands of them, or bare carbon chains.", "crowding": "A fragment's binding weakens as in DFT's layers of it, or of one with the same two or more atoms other than H, and steeply beyond the densest, which a small cell can make too sharp for a large ligand. Any other, and NH3, is raised by the layer's spreading pressure times its van der Waals footprint, and if it's volatile by at most its binding. Any attraction in DFT's layers is left out, unless single atoms gather into islands. A gas with a calculated vapour pressure counts as volatile above 1e-4 Pa, a sharp switch that can itself start or stop the growth. Only this cycle's own layers lend their curves, so another cycle on this face may crowd the same fragment differently. A molecule that may lie on top of the layer takes almost no room, so one that evaporates slowly can pile up past a layer. A metal complex's saddle is raised as its reactants are, and any other by the mean of its two sides. There are no hydrogen bonds between unlike species, so NH3 and H2O are hindered too much. In 5678 of our rev-vdW-DF2 calculations of a fragment or a saddle in a layer of another, made after this rule was chosen, the mean rise was 0.52 eV, and 0.80 eV by this rule, whose mean error was 0.50 eV (77% of the rises' mean size). 40% of those layers were of O, CO, Cl or F, and 75% on pure metals. A full layer can jam, since a step's products need their whole size in it, which can give a false lack of growth. Growth can be very sensitive to those sizes: making one residue 7% smaller cut one cycle's a hundredfold, and giving fragments that differ only in H their own sizes, in place of one, moved some onsets by over 200 K, in several functionals alike. The model also assumes that H crowds only H, that bare metal atoms crowd only each other, that a co-reactant's own O, N, halogen, Si, B, Al or Zn species crowd only each other (but for O beside a halide or oxide precursor), and that all the rest crowd each other. In DFT's layers those groups do crowd each other. The assumption stands in for a real layer's defects and for reactions on top of it, so the groups' amounts can add up to more than a real face holds. One further run has a single group. Where a layer was calculated in two cells, and its lone fragment binds more strongly in the wider one than in the narrower, that gain is left out, as is any smaller repulsion."}, "checks_against_measurements": ["This model missed our pass mark against published processes (70% of each outcome right, and temperatures within 50 K, better than guessing their median and 75% in order). So did an earlier version, whose cases guided its changes. It ran at its own doses, on flat faces, and is fitted to no case, but wasn't built blind to any. Growth counted, self-limited or not, at any temperature that the paper tried, unless one foreign solid stayed favoured. The figures are rev-vdW-DF2's. Its new cases are too few for a pass. Of 6 processes that grew the metal, it grew it in 3, but all of those are just old cases with one more dose. In 6 that grew an oxide or a nitride, it grew no metal, but nothing else either. For 7 precursors, its temperatures of decomposition were a mean 219 K from the published ones (42% of the absolute temperature; +162 K with its sign), or 120 K (23%; +40 K) if their carbon can become graphite, against 85 K for guessing their median. Many of the published ones are only upper bounds, and one is disputed. On the old cases, which are no test of the changes, it grew the metal in 19 of the 24 that did (RPBE in 4, and rev-vdW-DF2 in 2 if every adsorbate crowds every other), and wrongly in 3 of the 11 that didn't. It was off by 78 K (16%; +58 K) in 18 lowest reported temperatures of growth, against 47 K for guessing, and by 267 K (50%; +255 K) in 8 of decomposition, or 126 K (24%; +37 K) with graphite, against 86 K. Temperatures outside 50 to 650 °C count as those ends, and without graphite 9 of the 15 precursors didn't decompose below 650 °C. Most of the processes that grew the metal burn the ligands of Ru, Rh or Ir, and none confirms the model's growth from a chloride, or of a silicide or an aluminide.", "Against the tabulated enthalpies of 26 whole reactions of 12 precursors (halides, carbonyls and RuO₄), for each molecule of precursor, the mean absolute error was 1.57 eV (47% of the mean size) in rev-vdW-DF2, 1.59 (47%) in r²SCAN+rVV10, 1.94 (57%) in optB88-vdW and 1.76 (52%) in RPBE. Every one was too far uphill in every method, so the methods' spread doesn't show this error. VASP repeated three of them in all but RPBE, and was a further 0.05 to 0.36 eV uphill (2% to 13% of the error). In rev-vdW-DF2, 93 differences between them of over 0.3 eV (5.1 on average) were 15% off, and 95% had the right sign. So rev-vdW-DF2 missed our pass mark (0.5 eV and 15%). For 3 that burn two precursors' ligands, the mean absolute error was 5.53 eV (8.9% of the mean size) in rev-vdW-DF2, 4.46 (7.1%) in r²SCAN+rVV10, 5.67 (9.1%) in optB88-vdW and 4.88 (7.8%) in RPBE. So rev-vdW-DF2 missed our pass mark (the same).", "Against 15 barriers of small molecules on Ru, Rh, Ir and NiAl, derived from measurements (three are those of functionals that match molecular beams, one of them RPBE), the mean absolute error was 0.41 eV (46% of the mean size) in rev-vdW-DF2, 0.50 (55%) in r²SCAN+rVV10, 0.35 (39%) in optB88-vdW and 0.16 (18%) in RPBE. On average rev-vdW-DF2 put the 7 from the gas 0.56 eV (77%) too low, the 5 splittings on the surface 0.29 eV (31%) too low and the 3 recombinations 0.28 eV (22%) too high. In rev-vdW-DF2, 29 differences between them of over 0.2 eV (0.87 on average) were 58% off, and 86% had the right sign. So rev-vdW-DF2 missed our pass mark (0.2 eV and 25%, with differences under 50% off and 85% right in sign). RPBE met it. Trends between faces are barely tested. No measured case had a halogen, a precursor or a large ligand, or was on Mo or a silicide.", "Against 9 binding energies of H, O and small molecules on Ru, Rh and Ir, derived from measurements, the mean absolute error was 0.33 eV (29% of the mean size) in rev-vdW-DF2, 0.49 (43%) in r²SCAN+rVV10, 0.33 (29%) in optB88-vdW and 0.29 (25%) in RPBE. In rev-vdW-DF2, all of them were too strong. RPBE's error is mostly that of NH₃ and two alkanes, which it binds too weakly or not at all. In rev-vdW-DF2, 7 differences between them of over 0.2 eV (0.61 on average) were 25% off, and 100% had the right sign. So rev-vdW-DF2 missed our pass mark (0.2 eV and 25%, with differences under 50% off and 85% right in sign). Trends between faces are barely tested. No measured case had a halogen, a precursor or a large ligand, or was on Mo or a compound."], "this_network": {"fragments": 59, "steps": {"with a saddle": 81, "with no saddle on their lowest proposed path": 2, "with an estimated top": 3, "dropped, since a fragment of theirs falls apart by itself": 1}, "layers": 12}, "how_steps_are_given": "Each functional's list is the reaction energy and the barrier (electronic, in eV), and log10 of the rate constant per second at 200, 300 and 400 °C. All are for the bare face, and count from reactants that lie apart, so crowding changes them. A rate is the constant times each reactant's coverage, and a landing's is for one site at its dose's pressure. The bonds and the prefactor are rev-vdW-DF2's, and the prefactor goes with the electronic barrier at 300 °C. The lists of fastest steps rank only scissions, chosen transfers and desorption, and not additions or most other reverse steps, which may be faster.", "cycle": {"simulation": "rev-vdW-DF2's at 300 °C", "outcome": "self-limited growth", "its last cycle's balance for each Rh atom, to two figures, without traces but with side reactions, which an endless supply of gas can make huge": "Rh(acac)3(g) + 31000 HI(g) → Rh(s) + 0.049 C2H4(g) + 6 CO(g) + 15000 H2(g) + 15000 I2(g) + 8.9 CH4(g) + 0.51 I(g)", "doubt": "For its gases to leave at 300 °C, the model's crowding has to weaken their binding: I2's by at least 2.6 eV and I's by at least 1.6 eV. On a real face they may stay, or react in another way.", "route": "One closed route along that cycle's net flows, for one unit of Rh. Others run beside it, so its net reaction needn't be the balance. On balance this route takes up no HI.", "net": {"reaction": "Rh(acac)3(g) + 15/2 H2(g) → Rh(s) + 6 CO(g) + 9 CH4(g)", "electronic energy, and free energy at 200, 300 and 400 °C with each gas at 1 bar, in eV": {"rev-vdW-DF2": [-0.21, -5.34, -6.47, -7.57], "r²SCAN+rVV10": [-0.22, -5.35, -6.48, -7.57], "optB88-vdW": [-0.34, -5.47, -6.61, -7.7], "RPBE": [-3.34, -8.47, -9.61, -10.7]}, "agreement": "The functionals agree on the sign at 300 °C, where they differ by up to 3.14 eV, or 43% of its mean size.", "by_other_methods": {"about": "Enthalpy at 298 K, partly from measurement. The gases and the solid's free atoms are in each method, in Gaussians, with rev-vdW-DF2's vibrations. The atoms condense by their elements' measured enthalpies of sublimation (CRC Handbook, 2000), and a compound forms from its elements in rev-vdW-DF2. It has no spin–orbit coupling, whose lowering of a heavy atom would put deposition further downhill. No rate or simulation uses it. Against the tabulated enthalpies of 12 reductions of gaseous halides and oxides by H₂, the mean absolute error was 0.46 eV (20% of the mean size) in ωB97M-V, 0.55 (23%) in ωB97M(2) and 0.35 (15%) in CCSD(T). So ωB97M-V missed our pass mark (0.5 eV and 15%). On the 26 reactions by which the slabs' methods were checked, the mean absolute error was 0.72 eV (21% of the mean size) in ωB97M-V, 0.85 (25%) in ωB97M(2) and 0.32 (9.4%) in CCSD(T). On the 3 that burn ligands, the mean absolute error was 1.68 eV (2.7% of the mean size) in ωB97M-V, 1.68 (2.7%) in ωB97M(2) and 0.32 (2.1%) in CCSD(T) (on the 1 that gave a value). No scored case had Rh or Ir.", "enthalpy_at_25_°C_eV": {"ωB97M-V": -2.96, "ωB97M(2)": -2.73}}}, "doses": [{"dose": "Rh(acac)3", "sum": "Rh(acac)3(g) → Rh(s) + 6 CO(g) + 15/2 H2(g) + 6 CH* + 3 C*", "steps": [{"step": "Rh(acac)3(g) → Rh(acac)3*", "rev-vdW-DF2": [-2.44, 0.0, 3.6, 3.6, 3.5], "r²SCAN+rVV10": [-3.27, 0.0, 3.6, 3.6, 3.5], "optB88-vdW": [-2.52, 0.0, 3.6, 3.6, 3.5], "RPBE": [1.55, 1.55, -21.9, -19.1, -17.1]}, {"step": "Rh(acac)3* → Rh(CH3C(O)CHC(CH2)O)(acac)2* + H*", "rev-vdW-DF2": [-1.2, 0.39, 10.1, 10.6, 10.9], "r²SCAN+rVV10": [-1.55, 0.33, 10.7, 11.1, 11.4], "optB88-vdW": [-1.04, 0.5, 8.9, 9.6, 10.1], "RPBE": [0.23, 0.5, 8.9, 9.6, 10.1], "bonds_at_the_saddle": "C–H 1.39 Å", "log10_prefactor": 14.0}, {"step": "Rh(CH3C(O)CHC(CH2)O)(acac)2* → Rh(acac)2* + CH3C(O)CHC(CH2)O*", "rev-vdW-DF2": [-0.39, 0.96, 4.5, 6.2, 7.5], "r²SCAN+rVV10": [-0.4, 1.09, 3.1, 5.1, 6.5], "optB88-vdW": [-0.33, 0.92, 5.0, 6.6, 7.8], "RPBE": [-0.82, 0.56, 8.7, 9.8, 10.5], "bonds_at_the_saddle": "Rh–O 2.72 Å", "log10_prefactor": 14.7}, {"step": "Rh(acac)2* → Rh(CH3C(O)CHC(CH2)O)(acac)* + H*", "rev-vdW-DF2": [-0.42, 0.42, 10.5, 11.1, 11.5], "r²SCAN+rVV10": [-0.53, 0.39, 10.7, 11.3, 11.7], "optB88-vdW": [-0.36, 0.47, 9.9, 10.6, 11.1], "RPBE": [-0.28, 0.41, 10.6, 11.2, 11.6], "bonds_at_the_saddle": "C–H 1.41 Å", "log10_prefactor": 14.8}, {"step": "Rh(CH3C(O)CHC(CH2)O)(acac)* → Rh(acac)* + CH3C(O)CHC(CH2)O*", "note": "Its top is the highest of several saddles.", "rev-vdW-DF2": [0.93, 1.29, 0.2, 2.7, 4.3], "r²SCAN+rVV10": [1.1, 1.36, -0.5, 2.1, 3.8], "optB88-vdW": [0.89, 1.26, 0.6, 2.9, 4.6], "RPBE": [0.27, 1.07, 2.7, 4.7, 6.0], "bonds_at_the_saddle": "Rh–O 2.47 Å", "log10_prefactor": 14.0}, {"step": "Rh(acac)* → Rh(CH3C(O)CHC(CH2)O)* + H*", "rev-vdW-DF2": [-0.53, 0.35, 9.9, 10.3, 10.6], "r²SCAN+rVV10": [-0.7, 0.29, 10.5, 10.8, 11.0], "optB88-vdW": [-0.42, 0.46, 8.8, 9.4, 9.8], "RPBE": [-0.15, 0.61, 7.1, 8.0, 8.7], "bonds_at_the_saddle": "C–H 1.40 Å", "log10_prefactor": 13.4}, {"step": "Rh(CH3C(O)CHC(CH2)O)* → Rh* + CH3C(O)CHC(CH2)O*", "rev-vdW-DF2": [0.39, 0.71, 5.3, 6.6, 7.6], "r²SCAN+rVV10": [0.37, 0.68, 5.6, 6.9, 7.8], "optB88-vdW": [0.41, 0.71, 5.3, 6.6, 7.6], "RPBE": [0.4, 0.77, 4.7, 6.2, 7.2], "bonds_at_the_saddle": "Rh–O 2.38 Å", "log10_prefactor": 12.9}, {"step": "CH3C(O)CHC(CH2)O* → CH2C(O)CHC(CH2)O* + H*", "times": "3", "rev-vdW-DF2": [-0.4, 0.26, 10.7, 10.9, 11.1], "r²SCAN+rVV10": [-0.52, 0.2, 11.3, 11.4, 11.6], "optB88-vdW": [-0.29, 0.39, 9.3, 9.8, 10.2], "RPBE": [-0.12, 0.52, 7.9, 8.7, 9.2], "bonds_at_the_saddle": "C–H 1.44 Å", "log10_prefactor": 13.2}, {"step": "CH2C(O)CHC(CH2)O* → CH2C(O)CHC(CH)O* + H*", "times": "3", "rev-vdW-DF2": [0.54, 1.13, 3.2, 5.1, 6.4], "r²SCAN+rVV10": [0.63, 1.24, 2.0, 4.1, 5.5], "optB88-vdW": [0.62, 1.2, 2.4, 4.4, 5.8], "RPBE": [0.38, 0.99, 4.7, 6.3, 7.4], "bonds_at_the_saddle": "C–H 1.58 Å", "log10_prefactor": 15.0}, {"step": "CH2C(O)CHC(CH)O* → CH2C(O)CHCO* + CH*", "times": "3", "rev-vdW-DF2": [-0.68, 0.52, 7.8, 8.7, 9.4], "r²SCAN+rVV10": [-0.86, 0.52, 7.8, 8.7, 9.4], "optB88-vdW": [-0.59, 0.6, 7.0, 8.1, 8.8], "RPBE": [-0.45, 0.65, 6.4, 7.6, 8.4], "bonds_at_the_saddle": "C–C 1.82 Å", "log10_prefactor": 13.3}, {"step": "CH2C(O)CHCO* → CH2C(CH)O* + CO*", "times": "3", "rev-vdW-DF2": [-0.26, 0.82, 5.4, 6.9, 7.9], "r²SCAN+rVV10": [-0.28, 0.91, 4.4, 6.1, 7.3], "optB88-vdW": [-0.23, 0.81, 5.5, 7.0, 8.0], "RPBE": [-0.44, 0.6, 7.7, 8.8, 9.6], "bonds_at_the_saddle": "C–C 1.83 Å", "log10_prefactor": 14.1}, {"step": "CH2C(CH)O* → CH2C(C)O* + H*", "times": "3", "rev-vdW-DF2": [-0.1, 0.45, 10.3, 10.9, 11.4], "r²SCAN+rVV10": [-0.17, 0.56, 9.1, 10.0, 10.6], "optB88-vdW": [-0.02, 0.47, 10.1, 10.8, 11.3], "RPBE": [-0.04, 0.23, 12.6, 12.9, 13.1], "bonds_at_the_saddle": "C–H 1.55 Å", "log10_prefactor": 14.9}, {"step": "CH2C(C)O* → CH2CO* + C*", "times": "3", "rev-vdW-DF2": [-0.29, 0.55, 8.4, 9.3, 10.0], "r²SCAN+rVV10": [-0.39, 0.65, 7.3, 8.5, 9.3], "optB88-vdW": [-0.27, 0.54, 8.5, 9.4, 10.1], "RPBE": [-0.27, 0.39, 10.1, 10.8, 11.2], "bonds_at_the_saddle": "C–C 1.99 Å", "log10_prefactor": 14.2}, {"step": "CH2CO* → CHCO* + H*", "times": "3", "rev-vdW-DF2": [-0.17, 0.5, 9.6, 10.3, 10.8], "r²SCAN+rVV10": [-0.14, 0.56, 8.9, 9.7, 10.3], "optB88-vdW": [-0.12, 0.55, 9.0, 9.8, 10.4], "RPBE": [-0.26, 0.4, 10.6, 11.2, 11.6], "bonds_at_the_saddle": "C–H 1.54 Å", "log10_prefactor": 14.7}, {"step": "CHCO* → CO* + CH*", "times": "3", "rev-vdW-DF2": [-1.19, 0.24, 11.0, 11.4, 11.7], "r²SCAN+rVV10": [-1.33, 0.2, 11.4, 11.8, 12.0], "optB88-vdW": [-1.13, 0.32, 10.1, 10.7, 11.0], "RPBE": [-1.11, 0.31, 10.2, 10.8, 11.1], "bonds_at_the_saddle": "C–C 1.59 Å", "log10_prefactor": 13.5}, {"step": "CO* → CO(g)", "times": "6", "rev-vdW-DF2": [2.1, 2.1, -5.7, -1.9, 0.7], "r²SCAN+rVV10": [2.3, 2.3, -7.8, -3.7, -0.8], "optB88-vdW": [2.0, 2.0, -4.6, -1.0, 1.5], "RPBE": [1.58, 1.58, -0.2, 2.7, 4.6], "log10_prefactor": 16.6}, {"step": "2 H* → H2*, with no saddle by assumption", "times": "15/2", "note": "Many starts of H2* fell apart as they relaxed on the learned potential PET-MAD, so the simulation lets it split and rejoin with no saddle, beside any path that has one. DFT didn't test that.", "reaction_energy_eV": {"rev-vdW-DF2": 0.57, "r²SCAN+rVV10": 0.62, "optB88-vdW": 0.53, "RPBE": 0.53}}, {"step": "H2* → H2(g)", "times": "15/2", "rev-vdW-DF2": [0.47, 0.47, 9.4, 10.2, 10.7], "r²SCAN+rVV10": [0.65, 0.65, 7.4, 8.6, 9.3], "optB88-vdW": [0.39, 0.39, 10.3, 10.9, 11.3], "RPBE": [0.22, 0.22, 12.0, 12.3, 12.6], "log10_prefactor": 14.3}, {"step": "Rh* → Rh(s)", "reaction_energy_eV": {"rev-vdW-DF2": -1.55, "r²SCAN+rVV10": -1.62, "optB88-vdW": -1.47, "RPBE": -1.36}}]}, {"dose": "H2", "sum": "15 H2(g) + 6 CH* + 3 C* → 9 CH4(g)", "steps": [{"step": "H2(g) → H2*", "times": "15", "rev-vdW-DF2": [-0.47, 0.0, 5.8, 5.7, 5.7], "r²SCAN+rVV10": [-0.65, 0.0, 5.8, 5.7, 5.7], "optB88-vdW": [-0.39, 0.0, 5.8, 5.7, 5.7], "RPBE": [-0.22, 0.0, 5.8, 5.7, 5.7]}, {"step": "H2* → 2 H*", "times": "15", "rev-vdW-DF2": [-0.57, 0.02, 13.0, 13.1, 13.1], "r²SCAN+rVV10": [-0.62, 0.01, 13.0, 13.1, 13.1], "optB88-vdW": [-0.53, 0.04, 13.0, 13.1, 13.1], "RPBE": [-0.53, 0.03, 13.0, 13.1, 13.1], "bonds_at_the_saddle": "H–H 1.17 Å", "log10_prefactor": 13.3}, {"step": "C* + H* → CH*", "times": "3", "rev-vdW-DF2": [-0.28, 0.74, 5.5, 6.9, 7.8], "r²SCAN+rVV10": [-0.17, 0.82, 4.7, 6.2, 7.3], "optB88-vdW": [-0.35, 0.74, 5.5, 6.9, 7.9], "RPBE": [-0.37, 0.73, 5.6, 7.0, 8.0], "bonds_at_the_saddle": "C–H 1.61 Å", "log10_prefactor": 13.4}, {"step": "CH* + H* → CH2*", "times": "9", "rev-vdW-DF2": [0.59, 0.64, 6.3, 7.5, 8.4], "r²SCAN+rVV10": [0.65, 0.69, 5.7, 7.1, 8.0], "optB88-vdW": [0.56, 0.64, 6.3, 7.6, 8.4], "RPBE": [0.55, 0.62, 6.6, 7.8, 8.6], "bonds_at_the_saddle": "C–H 1.44 Å", "log10_prefactor": 13.2}, {"step": "CH2* + H* → CH3*", "times": "9", "rev-vdW-DF2": [0.18, 0.59, 6.7, 7.9, 8.7], "r²SCAN+rVV10": [0.23, 0.64, 6.1, 7.4, 8.3], "optB88-vdW": [0.12, 0.58, 6.8, 7.9, 8.8], "RPBE": [0.14, 0.58, 6.8, 7.9, 8.8], "bonds_at_the_saddle": "C–H 1.58 Å", "log10_prefactor": 13.1}, {"step": "CH3* + H* → CH4*", "times": "9", "rev-vdW-DF2": [0.05, 0.67, 6.7, 8.0, 9.0], "r²SCAN+rVV10": [0.22, 0.79, 5.3, 6.9, 8.1], "optB88-vdW": [-0.15, 0.57, 7.7, 8.9, 9.8], "RPBE": [-0.47, 0.44, 9.0, 10.0, 10.7], "bonds_at_the_saddle": "C–H 1.55 Å", "log10_prefactor": 13.9}, {"step": "CH4* → CH4(g)", "times": "9", "rev-vdW-DF2": [0.14, 0.14, 11.2, 11.3, 11.3], "r²SCAN+rVV10": [0.21, 0.21, 10.6, 10.8, 10.9], "optB88-vdW": [0.19, 0.19, 10.8, 10.9, 11.0], "RPBE": [-0.11, 0.0, 13.0, 13.1, 13.1], "log10_prefactor": 12.6}]}]}, "competing_reactions": {"fastest_steps_of_each_reactant_and_ligand": {"Rh(acac)3*": [{"step": "Rh(acac)3* → Rh(CH3C(O)CHC(CH2)O)(acac)2* + H*", "values": "as above"}, {"step": "Rh(acac)3* → Rh(acac)2* + acac*", "note": "Its top isn't a converged saddle, but is held where a learned potential's was.", "rev-vdW-DF2": [-1.3, 0.82, 5.0, 6.5, 7.5], "r²SCAN+rVV10": [-1.54, 0.94, 3.7, 5.4, 6.6], "optB88-vdW": [-1.12, 0.77, 5.5, 6.9, 7.9], "RPBE": [-0.33, 0.83, 4.8, 6.4, 7.4], "log10_prefactor": 13.7}, {"step": "Rh(acac)3* → Rh(acac)3(g)", "rev-vdW-DF2": [2.44, 2.44, -4.0, 0.6, 3.9], "r²SCAN+rVV10": [3.27, 3.27, -12.9, -6.7, -2.4], "optB88-vdW": [2.52, 2.52, -4.8, 0.0, 3.3], "RPBE": [-1.55, 0.0, 13.0, 13.1, 13.1], "log10_prefactor": 22.1}], "HI*": [{"step": "acac* + HI* → Hacac* + I*", "note": "Its lowest proposed path had no saddle. Any further barrier is the height of a pose on that path over the lowest one.", "rev-vdW-DF2": [-1.92, 0.0, 13.0, 13.1, 12.9], "r²SCAN+rVV10": [-2.09, 0.0, 13.0, 13.1, 13.1], "optB88-vdW": [-1.82, 0.0, 12.9, 12.8, 12.7], "RPBE": [-1.77, 0.12, 11.0, 11.1, 11.3], "log10_prefactor": 13.1}, {"step": "HI* → H* + I*", "note": "Its lowest proposed path had no saddle. Any further barrier is the height of a pose on that path over the lowest one.", "rev-vdW-DF2": [-2.03, 0.0, 13.0, 13.1, 13.1], "r²SCAN+rVV10": [-2.27, 0.0, 13.0, 13.1, 13.1], "optB88-vdW": [-1.93, 0.0, 13.0, 13.1, 13.1], "RPBE": [-1.83, 0.0, 13.0, 13.1, 13.1], "log10_prefactor": 13.1}, {"step": "HI* + O* → OH* + I*", "rev-vdW-DF2": [-1.74, 0.0, 13.0, 12.8, 12.7], "r²SCAN+rVV10": [-1.98, 0.0, 13.0, 13.0, 12.9], "optB88-vdW": [-1.67, 0.0, 12.4, 12.4, 12.3], "RPBE": [-1.54, 0.11, 11.1, 11.3, 11.4], "bonds_at_the_saddle": "I–H 1.71 Å, H–O 1.87 Å", "log10_prefactor": 12.8}, {"step": "HI* → HI(g)", "rev-vdW-DF2": [0.76, 0.76, 6.8, 8.0, 8.9], "r²SCAN+rVV10": [0.9, 0.9, 5.3, 6.9, 7.9], "optB88-vdW": [0.77, 0.77, 6.7, 8.0, 8.9], "RPBE": [0.15, 0.15, 13.0, 13.1, 13.1], "log10_prefactor": 14.7}], "H2*": [{"step": "H2* → 2 H*", "values": "as above"}, {"step": "H2* → H2(g)", "values": "as above"}], "acac*": [{"step": "acac* + HI* → Hacac* + I*", "values": "as above"}, {"step": "acac* → CH3C(O)CHC(CH2)O* + H*", "rev-vdW-DF2": [-0.29, 0.39, 10.5, 11.1, 11.4], "r²SCAN+rVV10": [-0.41, 0.32, 11.2, 11.6, 11.9], "optB88-vdW": [-0.25, 0.46, 9.8, 10.4, 10.9], "RPBE": [-0.26, 0.43, 10.1, 10.7, 11.2], "bonds_at_the_saddle": "C–H 1.42 Å", "log10_prefactor": 14.5}]}, "the_precursor_alone": {"about": "One dose and purge of the precursor on the clean face at 400 °C, in rev-vdW-DF2's simulation.", "gases_given_off_less_taken_up_per_nm2": {"H2(g)": 6.1, "CO(g)": 3.5, "Rh(acac)3(g)": -0.58}, "left_on_each_nm2": {"C*": 4.0, "C2*": 0.59}, "one_of_its_routes": "Rh(acac)3(g) → Rh(s) + 6 CO(g) + 21/2 H2(g) + 9 C*", "steps": [{"step": "Rh(acac)3(g) → Rh(acac)3*", "values": "as above"}, {"step": "Rh(acac)3* → Rh(CH3C(O)CHC(CH2)O)(acac)2* + H*", "values": "as above"}, {"step": "Rh(CH3C(O)CHC(CH2)O)(acac)2* → Rh(acac)2* + CH3C(O)CHC(CH2)O*", "values": "as above"}, {"step": "Rh(acac)2* → Rh(CH3C(O)CHC(CH2)O)(acac)* + H*", "values": "as above"}, {"step": "Rh(CH3C(O)CHC(CH2)O)(acac)* → Rh(acac)* + CH3C(O)CHC(CH2)O*", "values": "as above"}, {"step": "Rh(acac)* → Rh(CH3C(O)CHC(CH2)O)* + H*", "values": "as above"}, {"step": "Rh(CH3C(O)CHC(CH2)O)* → Rh* + CH3C(O)CHC(CH2)O*", "values": "as above"}, {"step": "CH3C(O)CHC(CH2)O* → CH2C(O)CHC(CH2)O* + H*", "times": "3", "values": "as above"}, {"step": "CH2C(O)CHC(CH2)O* → CH2C(O)CHC(CH)O* + H*", "times": "3", "values": "as above"}, {"step": "CH2C(O)CHC(CH)O* → CH2C(O)CHCO* + CH*", "times": "3", "values": "as above"}, {"step": "CH2C(O)CHCO* → CH2C(CH)O* + CO*", "times": "3", "values": "as above"}, {"step": "CH2C(CH)O* → CH2C(C)O* + H*", "times": "3", "values": "as above"}, {"step": "CH2C(C)O* → CH2CO* + C*", "times": "3", "values": "as above"}, {"step": "CH2CO* → CHCO* + H*", "times": "3", "values": "as above"}, {"step": "CHCO* → CO* + CH*", "times": "3", "values": "as above"}, {"step": "CO* → CO(g)", "times": "6", "values": "as above"}, {"step": "CH* → C* + H*", "times": "6", "rev-vdW-DF2": [0.28, 1.03, 3.5, 5.2, 6.4], "r²SCAN+rVV10": [0.17, 0.98, 3.9, 5.6, 6.8], "optB88-vdW": [0.35, 1.09, 2.8, 4.6, 5.9], "RPBE": [0.37, 1.1, 2.7, 4.5, 5.9], "bonds_at_the_saddle": "C–H 1.61 Å", "log10_prefactor": 14.2}, {"step": "2 H* → H2*, with no saddle by assumption", "times": "21/2", "values": "as above"}, {"step": "H2* → H2(g)", "times": "21/2", "values": "as above"}, {"step": "Rh* → Rh(s)", "values": "as above"}]}, "by_thermodynamics": {"about": "Each reactant's most favourable overall reaction by itself or with the film, whatever its rate, among the calculated solids and this network's gases, by rev-vdW-DF2's free energy at 300 °C.", "Rh(acac)3": {"reaction": "Rh(acac)3(g) → Rh(s) + 27/4 C(s) + 3 CO2(g) + 21/4 CH4(g)", "electronic energy, and free energy at 200, 300 and 400 °C with each gas at 1 bar, in eV": {"rev-vdW-DF2": [-4.12, -9.22, -10.18, -11.11], "r²SCAN+rVV10": [-3.84, -8.94, -9.89, -10.83], "optB88-vdW": [-4.01, -9.11, -10.07, -11.0], "RPBE": [-4.95, -10.05, -11.01, -11.94]}, "agreement": "The functionals agree on the sign at 300 °C, where they differ by up to 1.12 eV, or 11% of its mean size."}, "HI": {"reaction": "1/3 Rh(s) + HI(g) → 1/3 RhI3(s) + 1/2 H2(g)", "electronic energy, and free energy at 200, 300 and 400 °C with each gas at 1 bar, in eV": {"rev-vdW-DF2": [-0.74, -0.26, -0.17, -0.08], "r²SCAN+rVV10": [-0.83, -0.35, -0.25, -0.16], "optB88-vdW": [-0.85, -0.37, -0.28, -0.19], "RPBE": [-0.3, 0.19, 0.28, 0.37]}, "agreement": "The functionals disagree on the sign at 300 °C, where they differ by up to 0.56 eV, or 229% of its mean size."}, "H2": "none"}, "decomposition_in_the_gas": {"method": "Single points in Gaussian bases in our DFT code, on PBE0-D3(BJ) structures, for the single steps that a search with the learned potential OrbMol-v2 found likeliest. Saddles have transition-state theory's rates, and bonds that break without one a ceiling, from rejoining at every collision. The rates are for 10 Pa of the vapour in 100 Pa of N2, and are forward ones alone, so less is lost where the products rejoin. Surfaces, chains and routes of several steps aren't counted, and can be far faster. Against 5 measured rates of silanes' and aluminium alkyls' eliminations at high pressure, the rates were off by a mean factor of 18.1 in ωB97M-V, 19.8 in PBE0-D3(BJ) and 86.0 in r²SCAN-D4. As free-energy barriers, in ωB97M-V, 8 differences between them of over 0.2 eV (0.68 on average) were 29% off, and 100% had the right sign. So ωB97M-V missed our pass mark (tenfold, with differences under 50% off and 85% right in sign). No transition metal's rate was checked, nor the slowing at low pressure. These rates aren't in the simulation.", "Rh(acac)3": {"fastest_at_400_°C": "Rh(acac)3 → Rh(acac)2 + acac", "log10 of a ceiling on the calculated channels' forward rate per second at 200, 300 and 400 °C": {"ωB97M-V": [-8.3, -3.0, 0.8], "PBE0-D3(BJ)": [-8.3, -2.9, 0.8], "r²SCAN-D4": [-11.1, -5.8, -1.7], "ωB97M(2)": [-11.8, -5.9, -1.7]}}, "HI": {"fastest_at_400_°C": "HI → H + I", "log10 of a ceiling on the calculated channels' forward rate per second at 200, 300 and 400 °C": {"ωB97M-V": [-24.1, -18.8, -15.0], "PBE0-D3(BJ)": [-24.3, -18.9, -15.1], "r²SCAN-D4": [-24.6, -19.2, -15.3], "ωB97M(2)": [-24.9, -19.4, -15.6], "CCSD(T)": [-25.1, -19.6, -15.7]}}, "H2": {"fastest_at_400_°C": "H2 → 2 H", "log10 of a ceiling on the calculated channels' forward rate per second at 200, 300 and 400 °C": {"ωB97M-V": [-39.8, -31.6, -25.8], "PBE0-D3(BJ)": [-38.0, -30.1, -24.5], "r²SCAN-D4": [-39.4, -31.3, -25.6], "ωB97M(2)": [-39.8, -31.6, -25.8], "CCSD(T)": [-40.2, -31.9, -26.1]}}}}, "simulated_growth": {"about": "Simulated every 25 °C. Growth is the metal's atoms a nm² in the last cycle, and counts from 0.15. It's unlimited, as in chemical vapour deposition, if it's over 30 or if a dose of the precursor by itself still deposits over a quarter as much after 200 to 1,900 s of it, on the shared steps, which lack any traps or routes that this cycle's add. That deposit may then still be changing, by tenfold or more. What one reactant deposits otherwise is named at about that share, and etching is a net loss of the metal. Such rates assume an endless supply of gas. Self-limited growth needn't be saturated, since the cycle may clear the residues that stop a reactant by itself. A window is where growth is self-limited, the metal's share of the deposit is within 9 at.% of the film's, the precursor doesn't go on depositing with its residues, and no foreign solid is named. One is named only if it's favoured at the end of every dose (in unlimited growth, of the precursor's), among the elements and the incomplete set of compounds, nearly all binary, that were calculated. The face also has to hold over one atom a nm² of each of its foreign elements, even if only in whole ligands, so a solid may be favoured within a window too. Of several, the one that gains most for each of its atoms is named, though another may be more stable. All four functionals put every checked deposition from a halide, a carbonyl or RuO4 too far uphill, by about half of its enthalpy's mean size, so a lack of growth, or etching, may be false even where they agree.", "doubt": "The precursor's carbon has no sink in the model's main runs, so any that stays shuts the face, and limits the growth by assumption. A lack of deposition by the precursor alone, or a window's upper end, is therefore no sign that it's stable. In the other limit, if its carbon can also become graphite with no barrier, which may be too easy, the precursor alone first goes on depositing at 225 °C in rev-vdW-DF2. Only bare C atoms and chains become graphite, so any other fragments can jam the face, and delay that by over 100 K. Whether rev-vdW-DF2 has a window rests on which adsorbates are assumed to crowd each other.", "rev-vdW-DF2": {"outcomes": {"50 to 175 °C": "no growth of Rh", "200 to 650 °C": "self-limited growth"}, "°C": [100, 150, 200, 250, 300, 350, 400], "Rh in a cycle": [0.005, 0.0063, 0.54, 0.77, 0.73, 0.65, 0.58], "Rh from the precursor alone, with no sink for its carbon": [0, 0, 0, 0, 0, 0, 0], "Rh from the precursor alone, if its residues can form solids, and its carbon graphite, with no barrier": [0, 0, 0.063, 1.3, 15, 120, 770], "earlier_cycles_that_did_grow_where_the_last_doesn't,_if_ten_or_more": {"175 °C": 21}, "C left in broken ligands by its first dose": [8.2, 8.8, 8.0, 7.2, 6.6, 5.9, 5.2], "at_175_°C_where_the_cycles_give_no_growth": {"left_on_each_nm2": {"CO*": 7.3, "I*": 6.6}, "most_limiting_step": "CO* → CO(g), in the dose and purge of Rh(acac)3. Its barrier on the bare face is 2.10 eV. Made ten times faster both ways, it raises the growth a few cycles later from 0.065 to 0.21, the most of 21 tried that pile up no residue. Over the last 20 of 200 more cycles the mean growth is 0.28 with that haste, and 0.065 without."}}, "r²SCAN+rVV10": {"outcomes": {"50 °C": "no growth of Rh, with solid RhI3 favoured", "75 to 200 °C": "no growth of Rh", "225 to 650 °C": "self-limited growth"}, "°C": [100, 150, 200, 250, 300, 350, 400], "Rh in a cycle": [0, 0, 0.13, 0.77, 0.88, 0.85, 0.81], "Rh from the precursor alone, with no sink for its carbon": [0, 0.0091, 0, 0, 0, 0, 0], "Rh from the precursor alone, if its residues can form solids, and its carbon graphite, with no barrier": [0, 0.02, 0.038, 0.66, 7.9, 73, 460], "C left in broken ligands by its first dose": [8.3, 8.5, 11, 7.8, 7.9, 7.7, 7.3], "at_200_°C_where_the_cycles_give_no_growth": {"left_on_each_nm2": {"CO*": 8.3, "I*": 6.7}, "most_limiting_step": "CO* → CO(g), in the dose and purge of HI. Its barrier on the bare face is 2.30 eV. Made ten times faster both ways, it raises the growth a few cycles later from 0.13 to 0.4, the most of 20 tried that pile up no residue. Over the last 20 of 200 more cycles the mean growth is 0.42 with that haste, and 0.13 without."}}, "optB88-vdW": {"outcomes": {"50 to 125 °C": "no growth of Rh, with solid C favoured", "150 °C": "no growth of Rh", "175 to 650 °C": "self-limited growth"}, "°C": [100, 150, 200, 250, 300, 350, 400], "Rh in a cycle": [0, 0.048, 0.79, 0.84, 0.79, 0.69, 0.58], "Rh from the precursor alone, with no sink for its carbon": [0.005, 0, 0, 0, 0, 0, 0], "Rh from the precursor alone, if its residues can form solids, and its carbon graphite, with no barrier": [0.0052, 0.014, 0.28, 5.0, 55, 430, 2500], "C left in broken ligands by its first dose": [8.8, 9.8, 8.0, 7.5, 7.0, 6.2, 5.3], "at_150_°C_where_the_cycles_give_no_growth": {"left_on_each_nm2": {"CO*": 7.6, "I*": 6.9}, "most_limiting_step": "CO* → CO(g), in the dose and purge of Rh(acac)3. Its barrier on the bare face is 2.00 eV. Made ten times faster both ways, it raises the growth a few cycles later from 0.048 to 0.15, the most of 22 tried that pile up no residue. Over the last 20 of 200 more cycles the mean growth is 0.17 with that haste, and 0.048 without."}}, "RPBE": {"outcomes": {"50 to 650 °C": "no growth of Rh"}, "°C": [100, 150, 200, 250, 300, 350, 400], "Rh in a cycle": [0, 0, 0, 0, 0, 0, 0], "Rh from the precursor alone, with no sink for its carbon": [0, 0, 0, 0, 0, 0, 0], "Rh from the precursor alone, if its residues can form solids, and its carbon graphite, with no barrier": [0, 0, 0, 0, 0, 0, 0], "C left in broken ligands by its first dose": [0, 0, 0, 0, 0, 0, 0], "at_400_°C_where_the_cycles_give_no_growth": {"left_on_each_nm2": {"I*": 1.8}}}, "rev-vdW-DF2, if every adsorbate crowds every other": {"50 to 150 °C": "no growth of Rh, with solid C favoured", "175 to 575 °C": "no growth of Rh", "600 to 650 °C": "self-limited growth"}, "rev-vdW-DF2, if a metal atom can join or leave the film with one halogen, as at a kink": {"50 to 175 °C": "no growth of Rh", "200 to 650 °C": "self-limited growth"}}, "one_simulated_cycle": {"about": "Cycle 3 of rev-vdW-DF2's simulation at 300 °C, on each nm². Only the largest amounts are given.", "doses": [{"dose": "Rh(acac)3", "gases_given_off_less_taken_up": {"H2(g)": 6.8, "CO(g)": 4.4, "Rh(acac)3(g)": -0.73, "CH2CO(g)": 0.0082}, "left_after_its_purge": {"I*": 4.5, "C*": 3.1, "CH*": 1.2, "C2*": 0.69, "CHC*": 0.43}}, {"dose": "HI", "gases_given_off_less_taken_up": {"HI(g)": -22000, "H2(g)": 11000, "I2(g)": 11000, "I(g)": 0.37, "C2H4(g)": 0.0094}, "left_after_its_purge": {"I*": 6.9, "C*": 3.0, "CH*": 1.4, "C2*": 0.62, "CHC*": 0.46}}, {"dose": "H2", "gases_given_off_less_taken_up": {"H2(g)": -13, "CH4(g)": 6.5, "HI(g)": 2.4, "C2H4(g)": 0.026}, "left_after_its_purge": {"I*": 4.5}}]}, "simulated_window_up_to_400_°C": {"rev-vdW-DF2": "200 to 400 °C", "r²SCAN+rVV10": "225 to 400 °C", "optB88-vdW": "175 to 400 °C", "RPBE": "none", "agreement": "The functionals disagree on whether there is one.", "rev-vdW-DF2, if every adsorbate crowds every other": "none", "rev-vdW-DF2, if a metal atom can join or leave the film with one halogen, as at a kink": "200 to 400 °C", "what the precursor's own deposition leaves of each window if its carbon can also become graphite with no barrier": {"rev-vdW-DF2": "200 °C", "r²SCAN+rVV10": "none", "optB88-vdW": "175 °C"}, "caveat": "Within rev-vdW-DF2's window, a long dose of the precursor by itself favours solid C. It might go on decomposing on that solid, which the model can't show, so a real window may end far lower.", "solids_within_a_cycle": "At 300 °C rev-vdW-DF2 favours solid C after Rh(acac)3, by 0.94 eV an atom; and C after HI, by 0.64 eV an atom. The model keeps such atoms on top, for another dose to remove, so a real film may be less pure, or that solid."}}